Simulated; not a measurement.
{"formula": "Ti2WP2", "space_group": "P4/mbm", "property": "orbital make-up of the electronic states", "method": {"name": "r²SCAN, with Löwdin's projections of the states", "program": "our DFT code", "known_error": "In our tests on 61 crystals, our DFT code and VASP agreed within 0.05 eV on a centre and 1 point on a share nine times in ten, but another choice of orbitals often changes a share by 10 to 60% of itself, and typically moves a centre by 0.1 eV, or by 0.3 for an early metal's d and 0.7 for a metal's p."}, "notes": ["Our DFT code projects the states on free atoms' orbitals, made orthogonal by Löwdin's method, and our own script averages over energy, so counts and shares are approximate.", "A shell's centre is the mean energy of the middle 80% of its filled states, over all its element's atoms, and its marks are the means around their 10% and 90% points. Its count includes its share of the bonds, so a formally empty shell has one too.", "Energies are from the Fermi level, and states are counted down to −17 eV. A shell may have gaps between its marks, so its centre is a mean and needn't be a level. Weight in a distant band can pull a mark far out, and the centre too.", "Densities of states are of both spins, and are converged to about 5%, except beside narrow peaks and in dips. Those at the Fermi level are averaged over about 0.1 eV, so beside a steep edge they take in its tail.", "The rest of the states lies in shells that aren't named, such as most elements' outer s, or in no orbital, as between the atoms. Most metals' empty p shells aren't projected on, so their neighbours' counts and shares take in part of that weight.", "These states are calculated without spin–orbit coupling, which would split W 5d."], "structure": {"cell": {"a": 6.399, "c": 3.437}, "sites": [["Ti", "4g", 0.1587, 0.6587, 0], ["W", "2b", 0, 0, 0.5], ["P", "4h", 0.3595, 0.8595, 0.5]], "relaxed_in": "r²SCAN", "starting_structure": "a calculated one from the Alexandria database"}, "values": {"filled_shells": {"Ti 3d": {"electrons_per_atom": 3.1, "centre_eV": -2.77, "lower_mark_eV": -7.2, "upper_mark_eV": -0.4}, "W 5d": {"electrons_per_atom": 5.3, "centre_eV": -3.0, "lower_mark_eV": -7.0, "upper_mark_eV": -0.7}, "P 3p": {"electrons_per_atom": 3.6, "centre_eV": -5.37, "lower_mark_eV": -7.7, "upper_mark_eV": -2.8}}, "states_at_the_fermi_level_per_eV_per_atom": 0.5, "mean_states_per_eV_per_atom_in_ranges_from_the_fermi_level": {"−1.5 to 0 eV": 0.47, "−0.3 to 0 eV": 0.51, "0 to 0.3 eV": 0.57, "0 to 1.5 eV": 0.77}, "shares_at_the_fermi_level_percent": {"Ti 3d": 60, "W 5d": 24, "P 3p": 8, "the rest": 8}, "states_at_the_fermi_level_per_eV_per_atom_of_its_element": {"Ti 3d": 0.74, "W 5d": 0.59, "P 3p": 0.096}}, "ground_state": {"method": "r²SCAN", "program": "our DFT code", "energy_above_hull_meV_per_atom": 129, "magnetic_order": "none"}, "notes_on_the_results": {"notes": ["Within 1.5 eV of the Fermi level the density of states, per eV and atom and averaged over about 0.1 eV, is highest (1.25) at the upper end of that range. Within 1.5 eV of the Fermi level it is lowest (0.28) at −0.90 eV."]}, "run_times": {"this_property": ["Our DFT code, r²SCAN single point with density of states (10 atoms, 360 k-points, 2,299-point k-mesh for the density of states): 12 s on 16 vCPUs (Intel Xeon)."]}}